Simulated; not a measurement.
{"formula": "BaHgSbH", "space_group": "P3m1", "property": "effective masses", "method": {"name": "r²SCAN+rVV10 without spin–orbit coupling or phonons, as the bare bands' conductivity masses, averaged over each edge's carriers at 300 K", "program": "The DFT code and BoltzTraP2 26.3.1"}, "notes": ["A carrier's mass is the harmonic mean over directions.", "The distance to the next band is the least at one k-point, among the states within 0.1 eV of the edge.", "Spin–orbit coupling on its heavy atoms can change the masses markedly.", "Spin–orbit coupling splits a degenerate valence top, and can make the holes' density-of-states mass lighter.", "The remaining notes are on the crystal's structure and ground state.", "The ground state's two gaps alone don't show whether spin–orbit coupling has inverted the bands.", "With spin–orbit coupling a gap in r²SCAN+rVV10 is usually too narrow, unless the bands are inverted, so it needn't be nearer the real one than the gap without."], "caution": "Some of these results are doubtful; see the notes after them.", "values": {"electron_mass_mₑ": 0.046, "electron_masses_by_direction_mₑ": {"in the ab plane": 0.032, "along c": 0.32}, "electron_density_of_states_mass_mₑ": 0.059, "effective_density_of_conduction_states_at_300_K_per_cm3": 3.6e+17, "conduction_bottom_at": "A", "distance_to_the_next_conduction_band_eV": 1.79, "hole_mass_mₑ": 0.22, "hole_masses_by_direction_mₑ": {"in the ab plane": 0.16, "along c": 1.0}, "hole_density_of_states_mass_mₑ": 0.46, "effective_density_of_valence_states_at_300_K_per_cm3": 7.8e+18, "valence_top_at": "A", "distance_to_the_next_valence_band_eV": 0.0}, "structure": {"cell": {"a": 4.744, "c": 5.22}, "sites": [["Ba", "1a", 0, 0, 0], ["Hg", "1b", "1/3", "2/3", 0.4243], ["Sb", "1c", "2/3", "1/3", 0.5627], ["H", "1b", "1/3", "2/3", 0.0596]], "relaxed_in": "r²SCAN+rVV10", "starting_structure": "a calculated one from the Alexandria database"}, "ground_state": {"method": "r²SCAN+rVV10", "program": "dft", "energy_above_hull_meV_per_atom": 0, "magnetic_order": "none"}, "notes_on_the_results": {"notes": ["Two bands meet at the valence top, to within 5 meV.", "Spin–orbit coupling may invert these bands, which would make these masses false.", "The remaining notes are on the crystal's structure and ground state.", "In r²SCAN+rVV10, a gap as narrow as this crystal's is often half the real one, or less."], "on_the_method": {"known_error": "Spin–orbit coupling takes much of this crystal's gap, so these masses can be far off, which our tests don't cover."}}, "run_times": {"this_property": ["r²SCAN+rVV10 single point with band energies, 6 runs (4 atoms, 288 k-points): from 12 s (bands at 126 k-points) to 29 s (bands at 320 k-points) on 4 vCPUs (Intel Xeon), summing to 1.9 min.", "BoltzTraP2, band interpolation and Boltzmann transport (4 atoms, 4 bands, 376 irreducible k-points): 33 s on 4 vCPUs (Intel Xeon).", "Together these used 9.9 vCPU-minutes."]}}